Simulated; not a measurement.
{"formula": "C14H13BrCl2N2O2PtS", "space_group": "P-1", "property": "Bader charges", "method": {"name": "r²SCAN+rVV10, with Bader's analysis of the density", "program": "our DFT code", "known_error": "In our tests on over 100 crystals, our DFT code's and VASP's mean charges of an element differed by 0.01 e in the median, and by about 0.3 e at most, in perchlorates, where our DFT code's match a calculation with all the electrons."}, "notes": ["Sites are numbered by element in the order of the structure's list, and are given only where an element's atoms differ by 0.05 e or more.", "A Bader charge is not an oxidation state: in a salt it's usually smaller, and in an alloy it also counts how the atoms share the space.", "Our own script averages the atoms' charges, and gives any maximum of the density on a bond between two like atoms of a non-metal or metalloid to those atoms.", "The values leave out spin–orbit coupling.", "The remaining notes are on the crystal's structure and ground state.", "In a crystal of molecules, the gap in r²SCAN+rVV10 was typically 35 to 45% narrower than by G₀W₀ in our tests.", "With spin–orbit coupling a gap in r²SCAN+rVV10 is usually too narrow, so it needn't be nearer the real one than the gap without."], "caution": "The crystal's structure or ground state is in some doubt; see the notes after the results.", "values": {"mean_charges_e": {"N": -1.26, "H": 0.1, "Pt": 0.6, "C": 0.2, "O": -1.25, "S": 1.41, "Br": -0.09, "Cl": -0.52}, "charges_of_unlike_sites_e": {"H1": 0.1, "H2": 0.11, "H3": 0.13, "H4": 0.09, "H5": 0.1, "H6": 0.11, "H7": 0.1, "H8": 0.08, "H9": 0.08, "H10": 0.1, "H11": 0.13, "H12": 0.15, "H13": 0.08, "C1": -0.21, "C2": 0.59, "C3": 1.2, "C4": -0.2, "C5": -0.01, "C6": 0.59, "C7": 0.0, "C8": 0.41, "C9": 0.41, "C10": -0.03, "C11": 0.02, "C12": -0.02, "C13": 0.04, "C14": 0.01, "O1": -1.15, "O2": -1.35}, "mean_basin_volumes_Å3": {"N": 13.7, "H": 6.4, "Pt": 22.1, "C": 9.9, "O": 15.8, "S": 10.2, "Br": 38.9, "Cl": 32.2}}, "structure": {"cell": {"a": 8.321, "b": 8.306, "c": 13.653, "alpha": 95.23, "beta": 106.94, "gamma": 106.27}, "sites": [["N", "2i", 0.1538, 0.1337, 0.2614], ["N", "2i", 0.1863, 0.093, 0.8783], ["H", "2i", 0.0586, 0.161, 0.4974], ["H", "2i", 0.1014, 0.7321, 0.5522], ["H", "2i", 0.0888, 0.342, 0.0592], ["H", "2i", 0.0843, 0.4671, 0.306], ["H", "2i", 0.1529, 0.9043, 0.4838], ["H", "2i", 0.1747, 0.5292, 0.4465], ["H", "2i", 0.2415, 0.6732, 0.3633], ["H", "2i", 0.2601, 0.5693, 0.8927], ["H", "2i", 0.2956, 0.7684, 0.7715], ["H", "2i", 0.3798, 0.5478, 0.1796], ["H", "2i", 0.4365, 0.9729, 0.181], ["H", "2i", 0.4737, 0.5258, 0.6528], ["H", "2i", 0.503, 0.3852, 0.9359], ["Pt", "2i", 0.1167, 0.2199, 0.7576], ["C", "2i", 0.0484, 0.7972, 0.4908], ["C", "2i", 0.0787, 0.1705, 0.1687], ["C", "2i", 0.0911, 0.9505, 0.896], ["C", "2i", 0.1346, 0.5715, 0.3725], ["C", "2i", 0.1551, 0.3169, 0.1343], ["C", "2i", 0.3083, 0.2403, 0.3196], ["C", "2i", 0.317, 0.4291, 0.2003], ["C", "2i", 0.3252, 0.0432, 0.0338], ["C", "2i", 0.3396, 0.1558, 0.9649], ["C", "2i", 0.3798, 0.6789, 0.915], ["C", "2i", 0.3984, 0.3914, 0.2952], ["C", "2i", 0.3989, 0.7931, 0.8463], ["C", "2i", 0.4517, 0.0632, 0.1293], ["C", "2i", 0.49, 0.2978, 0.9892], ["O", "2i", 0.1673, 0.9142, 0.9888], ["O", "2i", 0.1859, 0.4979, 0.6172], ["S", "2i", 0.0456, 0.3534, 0.6283], ["Br", "2i", 0.4142, 0.1816, 0.4495], ["Cl", "2i", 0.064, 0.702, 0.16], ["Cl", "2i", 0.3167, 0.1459, 0.6899]], "relaxed_in": "r²SCAN+rVV10", "starting_structure": "a measured one from the Crystallography Open Database"}, "ground_state": {"method": "r²SCAN+rVV10", "program": "our DFT code", "energy_above_hull_meV_per_atom": 302, "magnetic_order": "none"}, "notes_on_the_results": {"notes": ["The basins leave out 2% of the cell, where the density is under 0.001 electrons per bohr³.", "The remaining notes are on the crystal's structure and ground state.", "The ground state's band edges weren't searched for again with spin–orbit coupling, so its gap with that may be too wide."]}, "run_times": {"this_property": ["Our DFT code, r²SCAN+rVV10 single point with Bader charges (72 atoms, 60 k-points): 1.9 min on 16 vCPUs (Intel Xeon)."]}}